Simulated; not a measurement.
{"formula": "Ti2W", "space_group": "P2_1/m", "property": "magnetic ground state among collinear orders", "method": {"name": "r²SCAN", "program": "dft", "known_error": "On metals with no moment on V to Ni or in an f shell in our tests, it told rightly whether a magnet has a net moment or is an antiferromagnet in 4 of 7, gave moments to 7 of 18 that have no magnetic order, and made weak magnets' moments several times too large. Its competing phases and elements may have used any of our builds. Put on one zero, their energies agreed within 0.13 meV per atom in nine of ten, but about one magnetic run in fifty ended in another state."}, "notes": ["The moments are spins alone, and a site's is that within a sphere whose radius is about 0.4 of its atom's shortest bond.", "A label such as Ti1 counts that element's sites, in the structure's order.", "The values with spin–orbit coupling rest on a further run, with no atom moved and the spins started along c. All the others leave it out.", "The polarisation is averaged over about 0.1 eV.", "r²SCAN can give a metal moments that are too large, or that the real one lacks, and can choose the wrong order."], "caution": "Some of these results are doubtful; see the notes after them.", "values": {"magnetic_order": "ferromagnetic", "kind_of_order_is_decided_in_this_method": false, "net_moment_μB_per_formula_unit": 0.48, "magnetisation_T": 0.11, "site_moments_μB": {"Ti1": 0.3, "Ti2": 0.04, "Ti3": -0.17, "Ti4": 0.64, "Ti5": 0.28, "Ti6": -0.16, "Ti7": -0.18, "Ti8": 0.57, "W1": -0.04, "W2": 0.11}, "spin_polarisation_at_fermi_level_percent": 1, "with_spin_orbit": {"sizes_of_spin_moments_μB": {"Ti": {"from": 0.04, "to": 0.66}}, "net_spin_moment_μB_per_formula_unit": 0.5}, "without_it_on_the_same_k_points": {"sizes_of_spin_moments_μB": {"Ti": {"from": 0.04, "to": 0.66}}, "net_spin_moment_μB_per_formula_unit": 0.51}, "list_of_orders": [{"order": "parallel spins", "energy_meV_per_magnetic_atom": 0}, {"order": "spins opposed in none of the Ti6–Ti6 pairs at 2.72 Å, all of the Ti6–Ti8 pairs at 2.78 Å, none of the Ti5–Ti7 pairs at 2.81 Å and all of the Ti5–Ti5 pairs at 2.84 Å", "energy_meV_per_magnetic_atom": 0.8}, {"order": "spins opposed in none of the Ti6–Ti6 pairs at 2.72 Å, all of the Ti6–Ti8 pairs at 2.78 Å and none of the Ti5–Ti7 pairs at 2.81 Å (0.2 to 0.6 μB on only 93% of the Ti)", "energy_meV_per_magnetic_atom": 0.8}]}, "structure": {"cell": {"a": 8.394, "b": 4.495, "c": 11.184, "beta": 110.16}, "sites": [["Ti", "2e", 0.0631, 0.25, 0.3412], ["Ti", "2e", 0.0899, 0.25, 0.5965], ["Ti", "2e", 0.0949, 0.25, 0.8497], ["Ti", "2e", 0.0998, 0.25, 0.1139], ["Ti", "2e", 0.4055, 0.25, 0.516], ["Ti", "2e", 0.4302, 0.25, 0.0302], ["Ti", "2e", 0.7424, 0.25, 0.6856], ["Ti", "2e", 0.7518, 0.25, 0.9475], ["W", "2e", 0.4252, 0.25, 0.2757], ["W", "2e", 0.4229, 0.25, 0.7728], ["W", "2e", 0.7441, 0.25, 0.1934], ["W", "2e", 0.7459, 0.25, 0.4354]], "relaxed_in": "r²SCAN", "starting_structure": "a calculated one from the Open Quantum Materials Database"}, "ground_state": {"method": "r²SCAN", "program": "dft", "energy_above_hull_meV_per_atom": 77}, "notes_on_the_results": {"notes": ["By their coarse meshes of k-points, the list's energies can be several meV off.", "Another structure of this formula, one from Alexandria in space group P-3m1, lies 31 meV per atom below the crystal.", "The magnetic order is undecided, since the lowest states are too close to rank with confidence. One of them has opposed spins and no net moment, and the values are for another.", "No state is clearly lower than this one, of those found from 51 collinear starts. The list's distances and energies, per magnetic atom, are from rougher runs with fewer k-points, on the structure relaxed from parallel spins. With the two compared states relaxed and with the full k-points, the best other state (spins opposed in all of the Ti6–Ti6 pairs at 2.72 Å and none of Ti6–Ti8 at 2.78 Å) lies 0.7 meV per magnetic atom lower. That is so slight that parallel spins are shown by convention. The list leaves out further states, from +2.8 up. The atoms that count as magnetic here are 1/4 of the Ti."]}}